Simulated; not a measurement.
{"formula": "Ca2Mn9O13", "space_group": "P-1", "property": "altermagnetism and spin splitting", "method": {"name": "r²SCAN+U (U = 1.7 eV on Mn)", "program": "dft", "known_error": "Its classing of a given order agreed with a second analysis for all 137 antiferromagnets in our tests, so it is as sure as the calculated order and structure."}, "notes": ["These values belong to the calculated collinear order, which may well not be the real one, and another order would have others.", "The remaining notes are on the crystal's structure and ground state.", "r²SCAN+U can choose the wrong magnetic order, or give one to a crystal that really has none.", "With a U, an order of the d orbitals can distort a crystal far more than it really does."], "caution": "The crystal's structure or ground state is in some doubt; see the notes after the results.", "structure": {"cell": {"a": 3.124, "b": 5.254, "c": 16.964, "alpha": 98.11, "beta": 91.27, "gamma": 102.93}, "sites": [["Ca", "2i", 0.2137, 0.5509, 0.2711], ["Mn", "1a", 0, 0, 0], ["Mn", "2i", 0.1611, 0.2995, 0.5402], ["Mn", "2i", 0.2858, 0.5084, 0.9196], ["Mn", "2i", 0.452, 0.011, 0.1695], ["Mn", "2i", 0.4905, 0.8875, 0.6229], ["O", "1f", 0.5, 0, 0.5], ["O", "2i", 0.0468, 0.2457, 0.1131], ["O", "2i", 0.1415, 0.1785, 0.6418], ["O", "2i", 0.1761, 0.2733, 0.8232], ["O", "2i", 0.1822, 0.4064, 0.4315], ["O", "2i", 0.3925, 0.7236, 0.0291], ["O", "2i", 0.4168, 0.764, 0.7254]], "relaxed_in": "r²SCAN+U (U = 1.7 eV on Mn)", "starting_structure": "a calculated one from the Materials Project"}, "values": {"is_altermagnet": false, "largest_spin_moment_within_a_sphere_μB": 4.17}, "ground_state": {"method": "r²SCAN+U", "program": "dft", "energy_above_hull_meV_per_atom": 40, "magnetic_order": "antiferromagnetic", "kind_of_order_is_decided_in_this_method": false}, "notes_on_the_results": {"notes": ["In the calculated order, spins are parallel out to 3.07 Å, and opposed in all of the Mn3–Mn4 pairs at 3.09 Å and in none of the Mn2–Mn5 pairs at 3.11 Å. An element's sites are numbered as they come in the structure. The real crystal's pattern can be another.", "It isn't an altermagnet, since a translation takes one spin's atoms to the other's, which makes the two spins' bands the same at every k-point. None of the orders that were searched is one.", "The remaining notes are on the crystal's structure and ground state.", "The crystal's relaxation began in space group C2/m with 24 atoms in the primitive cell, and didn't keep that symmetry.", "The crystal comes out as a metal with its U, which suits insulators: a U favours moments, and an order of charges or orbitals that would open a gap can be missed."]}}